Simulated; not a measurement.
{"formula": "Ba2PdThO6", "space_group": "Fm-3m", "property": "electric field gradients and quadrupole couplings", "method": {"name": "r²SCAN", "program": "dft", "known_error": "In our tests on 74 crystals, 83 quadrupole couplings of various elements lay typically 10% from the measured ones, and within 25% four times in five, though small ones can be far off."}, "notes": ["The gradients are for atoms at rest. Vzz is the tensor's principal value of largest size. A coupling is the size of eQVzz/h, for the isotope's tabulated quadrupole moment Q (Stone, IAEA, INDC(NDS)-0833, 2021).", "Spin–orbit coupling is left out, which can move the gradients at and beside Th. In our tests it moved some heavy elements' by next to nothing, and Bi's in Bi₂Se₃ by over half.", "The remaining notes are on the crystal's structure and ground state.", "In our tests on compounds of Rh, Ir, Pd, Pt or Au with oxygen or a halogen, the gap in r²SCAN was typically 30 to 50% narrower than HSE06's, which may itself be too wide."], "values": {"sites": {"Ba": {"Vzz_1e21_V_per_m2": 0.0}, "Pd": {"Vzz_1e21_V_per_m2": 0.0}, "Th": {"Vzz_1e21_V_per_m2": 0.0}, "O": {"Vzz_1e21_V_per_m2": 9.29, "asymmetry": 0.0, "Vzz_axis": "along ⟨100⟩ (towards a neighbouring Pd)", "isotope": "17O", "quadrupole_coupling_size_MHz": 5.75, "highest_NQR_line_MHz": 1.72}}}, "structure": {"cell": {"a": 8.512}, "sites": [["Ba", "8c", 0.25, 0.25, 0.25], ["Pd", "4a", 0, 0, 0], ["Th", "4b", 0.5, 0.5, 0.5], ["O", "24e", 0.2356, 0, 0]], "relaxed_in": "r²SCAN", "starting_structure": "a calculated one from the Alexandria database"}, "ground_state": {"method": "r²SCAN", "program": "dft", "energy_above_hull_meV_per_atom": 14, "magnetic_order": "none"}, "notes_on_the_results": {"notes": ["Among the atoms of O, Vzz lies along 3 different directions.", "By Löwdin's projections, O's p orbital along the axis of Vzz holds 1.46 electrons, and the two across it 1.72 each on average. These counts move charge from anions to cations, so they compare only between sites with like neighbours, and to about 0.03 electron. In our tests such counts followed large changes of a gradient, but not always those of about 10%."]}, "run_times": {"this_property": ["r²SCAN single point with electric field gradients (10 atoms, 6×6×6 k-mesh): 6 s on 4 vCPUs (AMD EPYC).", "r²SCAN single point (10 atoms, 6×6×6 k-mesh): 4 s on 4 vCPUs (AMD EPYC).", "Together these used 40 vCPU-seconds."]}}